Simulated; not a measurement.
{"formula": "NbSbO4", "space_group": "Pnna", "property": "dielectric response", "method": {"name": "r²SCAN perturbation theory, at 0 K", "program": "dft", "known_error": "In our tests against measurements, in r²SCAN, electronic permittivities over 5, in transition metals' compounds, were typically 16% too high (12 crystals)."}, "notes": ["The indices and the reflectance, at normal incidence, hold well below the gap and above the vibrations, and the polarisability is by Clausius and Mossotti's relation. A single permittivity is a mean over directions, and the single index and the reflectance follow from the mean electronic permittivity. The principal indices are listed lowest first, and the birefringence is their spread.", "Tensors have x along a and y in the plane of a and b, and a Born tensor is that of the atom at its site's listed position, with a row for each direction of the field. An element's sites are numbered in the structure's order.", "The listed frequencies are harmonic, at Γ and transverse, with each degenerate set given once, and a negative one is imaginary. Stability away from Γ wasn't calculated.", "The values leave out spin–orbit coupling.", "The remaining notes are on the crystal's structure and ground state.", "The gap in r²SCAN is typically 20 to 30% too narrow, by our tests."], "values": {"static_permittivity": null, "electronic_permittivity": 5.51, "ionic_permittivity": null, "refractive_index": 2.35, "principal_refractive_indices": [2.328, 2.332, 2.383], "birefringence": 0.055, "reflectance_below_the_gap": 0.162, "electronic_polarisability_Å3_per_formula_unit": 11.9, "static_permittivity_tensor": null, "electronic_permittivity_tensor": [[5.68, 0, 0], [0, 5.44, 0], [0, 0, 5.42]], "born_charges_e": [{"site": "Nb", "mean": 7.54, "tensor": [[7.48, 0, 0], [0, 6.84, -0.51], [0, 0.88, 8.3]]}, {"site": "Sb", "mean": 4.13, "tensor": [[4.53, 0.13, 0], [0.62, 4.45, 0], [0, 0, 3.41]]}, {"site": "O1", "mean": -2.78, "tensor": [[-2.58, -0.32, -1.01], [-0.53, -3.67, 1.39], [-0.41, 1.15, -2.09]]}, {"site": "O2", "mean": -3.06, "tensor": [[-3.43, -0.34, 2.18], [-0.16, -1.98, 0.6], [2.32, 0.69, -3.77]]}], "infrared_active_frequencies_cm-1": [-39, 77, 98, 113, 120, 154, 159, 193, 214, 214, 265, 270, 298, 298, 309, 350, 360, 388, 423, 518, 528, 608, 623, 695, 718], "permittivity_that_each_adds": null, "other_optical_frequencies_cm-1": [43, 72, 86, 86, 91, 103, 124, 135, 161, 181, 188, 191, 205, 220, 225, 230, 244, 266, 266, 268, 292, 329, 355, 359, 370, 377, 394, 397, 406, 425, 427, 434, 442, 503, 547, 592, 606, 612, 620, 701, 729, 765, 916, 917], "highest_polar_longitudinal_frequency_cm-1": 818}, "measured": ["Measured on SbNbO4 (stibiocolumbite, Pna21): refractive index 2.46 (at 589 nm, greatest principal value).", "Measured on SbNbO4 (stibiocolumbite, Pna21): refractive index 2.4588 (at 589 nm, greatest principal value, natural mineral, may contain Ta)."], "structure": {"cell": {"a": 5.585, "b": 11.889, "c": 4.994}, "sites": [["Nb", "4d", 0.1358, 0.25, 0.25], ["Sb", "4c", 0.25, 0, 0.6929], ["O", "8e", 0.0792, 0.0949, 0.4175], ["O", "8e", 0.1537, 0.6991, 0.5078]], "relaxed_in": "r²SCAN", "starting_structure": "a calculated one from the Materials Project"}, "ground_state": {"method": "r²SCAN", "program": "dft", "energy_above_hull_meV_per_atom": 0, "magnetic_order": "none"}, "notes_on_the_results": {"notes": ["The static permittivity is too unsure to count as a result. A vibration at Γ is imaginary, at 39i cm⁻¹, so in r²SCAN the crystal would distort, unless zero-point motion or heat holds it. The ions' response holds only at a minimum. Moving the atoms along the vibration at 39i cm⁻¹ would lower the space group to Pna2_1. From the electrons and the real vibrations alone, the static permittivity would be 27.7 along a, 79.3 along b and 34.7 along c, with a mean of 47.3. That leaves out a polar vibration that came out imaginary or at zero, so a real crystal's value may be far higher for a field along that vibration's dipole.", "The lowest optical vibration's kinetic energy is 48% Sb and 47% O, and the highest one's 98% O.", "By site, the lowest vibration's kinetic energy is 48% Sb and 42% O2.", "The structure's symmetry forbids piezoelectricity."]}, "run_times": {"this_property": ["r²SCAN DFPT Γ-point phonons, permittivity and Born charges with their ground state (24 atoms, 24 k-points, further k-points of its own for the field's response): 1.9 min on 16 vCPUs (Intel Xeon).", "r²SCAN DFPT Γ-point phonons with their ground state (24 atoms, 120 k-points): 3.9 min on 16 vCPUs (Intel Xeon).", "Together these used 93 vCPU-minutes."]}}